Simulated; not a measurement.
{"formula": "LaGdO2I2", "space_group": "P4mm", "property": "altermagnetism and spin splitting", "method": {"name": "r²SCAN+rVV10", "program": "dft", "known_error": "Its classing of a given order agreed with a second analysis for all 137 antiferromagnets in our tests, so it is as sure as the calculated order and structure."}, "notes": ["These values belong to the calculated collinear order, which may well not be the real one, and another order would have others.", "In the calculated order, spins are opposed in all of the Gd–Gd pairs at 4.05 Å and in none at 5.73 Å. The real crystal's pattern can be another.", "The values leave out spin–orbit coupling.", "The remaining notes are on the crystal's structure and ground state.", "The gap in r²SCAN+rVV10 is typically 20 to 30% too narrow, by our tests.", "With spin–orbit coupling a gap in r²SCAN+rVV10 is usually too narrow, so it needn't be nearer the real one than the gap without.", "r²SCAN+rVV10 can choose the wrong magnetic order, or give one to a crystal that really has none."], "values": {"is_altermagnet": false, "largest_spin_moment_within_a_sphere_μB": 6.86}, "structure": {"cell": {"a": 4.054, "c": 9.202}, "sites": [["La", "1a", 0, 0, 0], ["Gd", "1b", 0.5, 0.5, 0.2514], ["O", "2c", 0.5, 0, 0.1334], ["I", "1a", 0, 0, 0.4533], ["I", "1b", 0.5, 0.5, 0.7931]], "relaxed_in": "r²SCAN+rVV10", "starting_structure": "a calculated one from the Open Quantum Materials Database"}, "ground_state": {"method": "r²SCAN+rVV10", "program": "dft", "energy_above_hull_meV_per_atom": 13, "magnetic_order": "antiferromagnetic"}, "notes_on_the_results": {"notes": ["It isn't an altermagnet, since a translation takes one spin's atoms to the other's, which makes the two spins' bands the same at every k-point. None of the orders that were searched is one."]}}